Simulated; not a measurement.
{"formula": "Li2CaHfF8", "space_group": "I-4", "property": "spin–orbit splittings at the band edges", "method": {"name": "r²SCAN with spin–orbit coupling", "program": "dft", "known_error": "In our tests on 11 semiconductors with no atom heavier than tellurium, r²SCAN's split-off energies were typically 5% under the measured ones (in Carrier and Wei, arXiv:cond-mat/0403409), while its gaps are usually too narrow, and its spin splittings have had only one test against measurement (Sakano et al., arXiv:1205.3005)."}, "notes": ["The bands, and so the gap, were made self-consistent with spin–orbit coupling, with no atom moved.", "Coordinates of k are in the reciprocal axes of the conventional cell.", "The remaining notes are on the crystal's structure and ground state.", "The gap of a halide in r²SCAN is typically 25 to 35% too narrow, by our tests."], "structure": {"cell": {"a": 5.089, "c": 10.495}, "sites": [["Li", "2a", 0, 0, 0], ["Li", "2c", 0, 0.5, 0.25], ["Ca", "2b", 0, 0, 0.5], ["Hf", "2d", 0, 0.5, 0.75], ["F", "8g", 0.1468, 0.2874, 0.9112], ["F", "8g", 0.1843, 0.7856, 0.3203]], "relaxed_in": "r²SCAN", "starting_structure": "a measured one from the Crystallography Open Database"}, "values": {"r²SCAN_gap_without_the_coupling_eV": 7.81, "r²SCAN_gap_with_the_coupling_eV": 7.79, "valence_top_at": "near k = (0.11, 0.19, 1)", "conduction_bottom_at": "zone-boundary point k = (0.5, 0.5, 0.5)", "valence_spin_splitting_meV": 1, "conduction_spin_splitting_meV": 18}, "ground_state": {"method": "r²SCAN", "program": "dft", "energy_above_hull_meV_per_atom": 0, "magnetic_order": "none"}, "notes_on_the_results": {"notes": ["Without the coupling, neither edge is a threefold level that lies clear of the other bands, so no split-off energy is given.", "Spins at the valence edge: the band's two branches lie within 1 meV of each other. The edge is a valley away from the k-points at which time reversal makes them meet, so it has no linear coefficient.", "Spins at the conduction edge: the band's two branches lie 18 meV apart, with their spins along [0 0 1]. The edge is a valley away from the k-points at which time reversal makes them meet, so it has no linear coefficient."]}, "run_times": {"this_property": ["r²SCAN+SOC single point with band energies (12 atoms, 75 k-points, with a search for the band edges over many further k-points): 26 s on 16 vCPUs (AMD EPYC)."]}}